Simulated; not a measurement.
{"formula": "Sr5PbO6", "space_group": "C2/m", "property": "Bader charges", "method": {"name": "r²SCAN, with Bader's analysis of the density", "program": "our DFT code", "known_error": "In our tests on over 100 crystals, our DFT code's and VASP's mean charges of an element differed by 0.01 e in the median, and by about 0.3 e at most, in perchlorates, where our DFT code's match a calculation with all the electrons."}, "notes": ["A Bader charge is not an oxidation state: in a salt it's usually smaller, and in an alloy it also counts how the atoms share the space.", "Our own script averages the atoms' charges, and gives any maximum of the density on a bond between two like atoms of a non-metal or metalloid to those atoms.", "The values leave out spin–orbit coupling.", "The remaining notes are on the crystal's structure and ground state.", "The gap in r²SCAN is typically 20 to 30% too narrow, by our tests.", "With spin–orbit coupling a gap in r²SCAN is usually too narrow, so it needn't be nearer the real one than the gap without."], "values": {"mean_charges_e": {"Sr": 1.54, "Pb": 1.13, "O": -1.47}, "mean_basin_volumes_Å3": {"Sr": 16.8, "Pb": 22.8, "O": 16.6}}, "structure": {"cell": {"a": 6.33, "b": 10.96, "c": 6.326, "beta": 109.49}, "sites": [["Sr", "2a", 0, 0, 0], ["Sr", "4g", 0, 0.335, 0], ["Sr", "4h", 0, 0.167, 0.5], ["Pb", "2d", 0, 0.5, 0.5], ["O", "4i", 0.2442, 0, 0.7546], ["O", "8j", 0.2451, 0.1704, 0.2461]], "relaxed_in": "r²SCAN", "starting_structure": "a calculated one from the Alexandria database"}, "ground_state": {"method": "r²SCAN", "program": "our DFT code", "energy_above_hull_meV_per_atom": 18, "magnetic_order": "none"}, "run_times": {"this_property": ["Our DFT code, r²SCAN single point with Bader charges (12 atoms, 192 k-points): 24 s on 4 vCPUs (Intel Xeon)."]}}